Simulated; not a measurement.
{"formula": "SrCe3V4O16", "space_group": "P-4m2", "property": "magnetic ground state among collinear orders", "method": {"name": "r²SCAN+U (U = 1 eV on Ce and 1 eV on V)", "program": "dft", "known_error": "On oxides and halides of Ce and uranium we have tested it on only two measured magnets, which are too few to give its error."}, "notes": ["The moments are spins alone, and a site's is that within a sphere whose radius is about 0.4 of its atom's shortest bond.", "A label such as Ce1 counts that element's sites, in the structure's order.", "The polarisation is averaged over about 0.1 eV."], "caution": "Some of these results are doubtful; see the notes after them.", "values": {"magnetic_order": "ferromagnetic", "kind_of_order_is_decided_in_this_method": false, "net_moment_μB_per_formula_unit": 2.0, "magnetisation_T": 0.067, "site_moments_μB": {"Ce1": 0.68, "Ce2": 0.63}, "spin_polarisation_at_fermi_level_percent": 100, "whole_band_gap_of_the_insulating_spin_eV": 3.24, "list_of_orders": [{"order": "parallel spins", "energy_meV_per_magnetic_atom": 0}, {"order": "spins opposed in half of the Ce1–Ce2 pairs at 4.02 Å, half at 6.08 Å and all of the Ce2–Ce2 pairs at 6.11 Å", "energy_meV_per_magnetic_atom": 2.1}, {"order": "spins opposed in none of the Ce1–Ce2 pairs at 4.02 Å, all at 6.08 Å and all of the Ce2–Ce2 pairs at 6.11 Å", "energy_meV_per_magnetic_atom": 4.2}, {"order": "spins opposed in all of the Ce1–Ce2 pairs at 4.02 Å, all at 6.08 Å and none of the Ce2–Ce2 pairs at 6.11 Å", "energy_meV_per_magnetic_atom": 4.5}]}, "structure": {"cell": {"a": 7.348, "c": 6.472}, "sites": [["Sr", "1a", 0, 0, 0], ["Ce", "1c", 0.5, 0.5, 0.5], ["Ce", "2g", 0, 0.5, 0.2485], ["V", "1b", 0.5, 0.5, 0], ["V", "1d", 0, 0, 0.5], ["V", "2g", 0, 0.5, 0.7481], ["O", "4j", 0.1863, 0, 0.6596], ["O", "4j", 0.3271, 0, 0.0808], ["O", "4k", 0.1816, 0.5, 0.5764], ["O", "4k", 0.3215, 0.5, 0.1695]], "relaxed_in": "r²SCAN+U (U = 1 eV on Ce and 1 eV on V)", "starting_structure": "a calculated one from the Materials Project"}, "ground_state": {"method": "r²SCAN+U", "program": "dft", "energy_above_hull_meV_per_atom": 0}, "notes_on_the_results": {"notes": ["By their coarse meshes of k-points, the list's energies can be several meV off.", "The magnetic order is undecided, since the lowest states are too close to rank with confidence. One of them has a net moment of 0.7 μB per formula unit, and the values are for another.", "This is the lowest state found from 20 collinear starts. The list's distances and energies, per Ce, are from rougher runs with fewer k-points, on the structure relaxed from parallel spins. With the full k-points, and relaxed only where that promised a gain, the best other state lies 2.1 meV per Ce higher. The list leaves out further states, from +5.3 up.", "The electrons with a U may settle in several states, and this is the lowest that a search found in this cell. The moment on Ce is the spin alone, without the orbital moment, which opposes the spin and is usually larger. A run that starts from free atoms' orbitals, with high parallel spins, ends instead in another metallic state. That lies 6 meV per atom above the lowest state that a search of the orbitals finds, with both on a starting guess that a learned potential had relaxed and DFT hadn't.", "The ground state's Fermi level lies less than 0.1 eV above a gap of about 1.8 eV, with 2 electrons between them for every 24 atoms, and less than 0.1 eV below a gap of about 1.2 eV, with 1 hole between them for every 24 atoms. It is a half-metal, with its gap in the minority spin.", "The crystal comes out as a metal with its U, which suits insulators: a U favours moments, and an order of charges or orbitals that would open a gap can be missed."]}}